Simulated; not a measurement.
{"formula": "Cs2KIrF6", "space_group": "Fm-3m", "property": "orbital make-up of the electronic states", "method": {"name": "r²SCAN, with Löwdin's projections of the states", "program": "our DFT code", "known_error": "In our tests on 61 crystals, our DFT code and VASP agreed within 0.05 eV on a centre and 1 point on a share nine times in ten, but another choice of orbitals often changes a share by 10 to 60% of itself, and typically moves a centre by 0.1 eV, or by 0.3 for an early metal's d and 0.7 for a metal's p."}, "notes": ["Our DFT code projects the states on free atoms' orbitals, made orthogonal by Löwdin's method, and our own script averages over energy, so counts and shares are approximate.", "A shell's centre is the mean energy of the middle 80% of its filled states, over all its element's atoms, and its marks are the means around their 10% and 90% points. Its count includes its share of the bonds, so a formally empty shell has one too.", "What a shell has below the lowest energy that is counted, as in the 2s bands of N, O and F, is left out, so its count can be short.", "Energies are from the valence-band top, and states are counted down to −12 eV, or −17 for Cs 5p and K 3p. A shell may have gaps between its marks, so its centre is a mean and needn't be a level. Weight in a distant band can pull a mark far out, and the centre too.", "The shares of the highest filled and the lowest empty state are means over any states that are degenerate with them. Those within 0.3 eV can differ, since a flatter band nearby can outweigh that state.", "The rest of the states lies in shells that aren't named, such as most elements' outer s, or in no orbital, as between the atoms. Most metals' empty p shells aren't projected on, so their neighbours' counts and shares take in part of that weight.", "The empty d shell of Cs isn't projected on, so the other atoms' shares take in part of that weight.", "These states are calculated without spin–orbit coupling, which would split Cs 5p and Ir 5d.", "The remaining notes are on the crystal's structure and ground state.", "In our tests on compounds of Rh, Ir, Pd, Pt or Au with oxygen or a halogen, the gap in r²SCAN was typically 30 to 50% narrower than HSE06's, which may itself be too wide.", "With spin–orbit coupling a gap in r²SCAN is usually too narrow, so it needn't be nearer the real one than the gap without."], "values": {"filled_shells": {"Cs 5p": {"electrons_per_atom": 5.9, "centre_eV": -7.98, "lower_mark_eV": -8.2, "upper_mark_eV": -6.9}, "K 3p": {"electrons_per_atom": 6.0, "centre_eV": -12.91, "lower_mark_eV": -12.9, "upper_mark_eV": -12.9}, "Ir 5d": {"electrons_per_atom": 7.0, "centre_eV": -1.75, "lower_mark_eV": -6.4, "upper_mark_eV": 0.0}, "F 2p": {"electrons_per_atom": 5.7, "centre_eV": -4.78, "lower_mark_eV": -6.4, "upper_mark_eV": -3.6}}, "shares_within_0.3_eV_of_the_valence_band_top_percent": {"Ir 5d": 77, "F 2p": 22, "the rest": 1}, "shares_within_0.3_eV_of_the_conduction_band_bottom_percent": {"Ir 5d": 68, "F 2p": 24, "the rest": 7}, "shares_of_the_highest_filled_state_percent": {"Ir 5d": 77, "F 2p": 23, "the rest": 1}, "shares_of_the_lowest_empty_state_percent": {"Ir 5d": 66, "F 2p": 20, "the rest": 13}}, "structure": {"cell": {"a": 9.1}, "sites": [["Cs", "8c", 0.25, 0.25, 0.25], ["K", "4a", 0, 0, 0], ["Ir", "4b", 0.5, 0.5, 0.5], ["F", "24e", 0.2782, 0, 0]], "relaxed_in": "r²SCAN", "starting_structure": "a calculated one from the Alexandria database"}, "ground_state": {"method": "r²SCAN", "program": "our DFT code", "energy_above_hull_meV_per_atom": 0, "magnetic_order": "none"}, "notes_on_the_results": {"notes": ["The highest energy at which Cs 5p holds most of the states is −7.64 eV, and the next band begins 0.85 eV above that. The highest energy at which K 3p holds most of the states is −12.89 eV, and the next band begins 4.45 eV above that."]}, "run_times": {"this_property": ["Our DFT code, r²SCAN single point with density of states (10 atoms, 5×5×5 k-mesh, 11×11×11 k-mesh for the density of states): 5 s on 16 vCPUs (AMD EPYC)."]}}